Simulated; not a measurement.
{"formula": "CaMgB14", "space_group": "Imma", "property": "point defect", "of": {"defect": "Mg vacancy"}, "method": {"name": "HSE06 supercell at one k-point, with the atoms held where r²SCAN left them after a search in PBEsol, and corrected for its size", "program": "VASP 6.6.1, with our DFT code for the band gap and the permittivities, and pydefect 0.10.1 for the correction"}, "notes": ["Charges from +2 to −2 were calculated, in a supercell of 128 atoms whose images lie 10.2 Å apart. There, at one mean-value k-point, away from Γ, VASP relaxed 13 defect structures with PBEsol, and then, with r²SCAN, the best at each charge that the defect held. A relaxation stops, often at its first step in the second functional, once it is predicted to gain under 4 meV more in the first or 8 meV in the second, and that gain is counted. One that runs out of steps may have up to 50 meV left. The size correction (after Kumagai and Oba) uses a static permittivity of 11.5 to 12.6 by axis.", "The remaining notes are on the crystal's structure and ground state.", "The gap in r²SCAN is typically 20 to 30% too narrow, by our tests."], "caution": "Some of these results are doubtful; see the notes after them.", "values": {"host_band_gap_eV": 1.77, "stable_charges": [2, 1, 0, -1, -2], "transition_levels": [{"charges": "+2/+1", "above_valence_band_eV": 0.26, "below_conduction_band_eV": 1.52}, {"charges": "+1/0", "above_valence_band_eV": 0.64, "below_conduction_band_eV": 1.13}, {"charges": "0/-1", "above_valence_band_eV": 0.83, "below_conduction_band_eV": 0.94}, {"charges": "-1/-2", "above_valence_band_eV": 1.24, "below_conduction_band_eV": 0.54}]}, "structure": {"cell": {"a": 5.929, "b": 10.632, "c": 8.256}, "sites": [["Ca", "4e", 0, 0.25, 0.6395], ["Mg", "4c", 0.25, 0.25, 0.25], ["B", "8h", 0, 0.0829, 0.1716], ["B", "8h", 0, 0.1374, 0.3763], ["B", "8h", 0, 0.1654, 0.973], ["B", "16j", 0.158, 0.0599, 0.8392], ["B", "16j", 0.2482, 0.0772, 0.0455]], "relaxed_in": "r²SCAN", "starting_structure": "a calculated one from the Alexandria database"}, "ground_state": {"method": "r²SCAN", "program": "our DFT code", "energy_above_hull_meV_per_atom": 22, "magnetic_order": "none"}, "notes_on_the_results": {"notes": ["VASP then ran HSE06 on five of the defect's structures and on the perfect cell, with the atoms held. Those are the states that were stable in r²SCAN or might become so, and the hybrid hasn't tested any other charge. The valence-band top is the perfect cell's highest level, moved by r²SCAN's step from its k-point to the true top, and the gap of 1.8 eV is HSE06's by our DFT code.", "As the Fermi level rises through the gap, the defect's charge goes from +2 to +1, then 0, then −1, then −2. (+2/+1) lies 0.26 eV above the valence-band top and 1.52 eV below the conduction-band bottom. (+1/0) lies 0.64 eV above the valence-band top and 1.13 eV below the conduction-band bottom. (0/−1) lies 0.83 eV above the valence-band top and 0.94 eV below the conduction-band bottom. (−1/−2) lies 1.24 eV above the valence-band top and 0.54 eV below the conduction-band bottom.", "Counting from the valence-band top, the study from r²SCAN's energies, in the same gap, has (+2/+1) at 0.24 eV; (+1/0) at 0.73 eV; (0/−1) at 0.81 eV; (−1/−2) at 1.33 eV.", "At a charge of 0, its 12 nearest B (at first 2.17 to 2.50 Å away) move by up to 0.2 Å outwards and 0.1 Å inwards. At a charge of −1, with one unpaired electron and 55% of the atoms' spin on two B, its 12 nearest B (at first 2.17 to 2.50 Å away) move about 0.05 Å inwards. At a charge of +1, with one unpaired electron and 54% of the atoms' spin on two B, its 12 nearest B (at first 2.17 to 2.50 Å away) move about 0.05 Å outwards. At a charge of −2, its 12 nearest B (at first 2.17 to 2.50 Å away) move about 0.1 Å inwards. At a charge of +2, its 12 nearest B (at first 2.17 to 2.50 Å away) move about 0.05 Å outwards.", "That near the valence-band top, and at so high a charge, (+2/+1) may not lie in the gap at all, given the error of the correction for the cell's size.", "The charge 0 is stable by only 0.09 eV, which is within this method's error, so it may not be stable at all."], "on_the_method": {"known_error": "This sort of defect wasn't checked systematically, but donors' levels deeper than 0.1 eV were 0.3 eV from measured ones on average, and anion vacancies' 0.5 eV."}}, "run_times": {"this_property": ["Our DFT code, r²SCAN single point (32 atoms, 45 k-points): 6 s on 4 vCPUs (AMD EPYC).", "Our DFT code, HSE06 single point with band energies (32 atoms, 75 k-points, bands at 5 k-points): 2.4 min on 16 vCPUs (AMD EPYC).", "Our DFT code, r²SCAN single point with band energies (32 atoms, 75 k-points, bands at 4 k-points): 9 s on 4 vCPUs (AMD EPYC).", "Our DFT code, r²SCAN DFPT Γ-point phonons, permittivity and Born charges with their ground state (32 atoms, 72 k-points, further k-points of its own for the field's response): 73 s on 16 vCPUs (AMD EPYC).", "pydefect, finite-size charge corrections, 18 runs: 2 to 4 s each on 4 vCPUs (AMD EPYC), summing to 54 s.", "Its runs, timed or not, include those on the perfect crystal, and the semilocal search for the defect's structures."]}}